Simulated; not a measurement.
{"formula": "Sc4FeAg3", "space_group": "P4/mmm", "property": "magnetic ground state among collinear orders", "method": {"name": "r²SCAN", "program": "dft", "known_error": "On metals of V to Ni other than oxides and halides in our tests, it told rightly whether a magnet has a net moment or is an antiferromagnet in 82 of 96, made strong magnets' net moments 14% too large on average, and gave moments to 13 of 22 that have no magnetic order. Its competing phases and elements may have used any of our builds. Put on one zero, their energies agreed within 0.13 meV per atom in nine of ten, but about one magnetic run in fifty ended in another state."}, "notes": ["The moments are spins alone, and a site's is that within a sphere whose radius is about 0.4 of its atom's shortest bond.", "A label such as Sc1 counts that element's sites, in the structure's order.", "Moments that are too large can reverse the polarisation's sign, as they do in iron.", "r²SCAN puts the magnetic metals Cr, Fe and Co too low in energy beside many of their compounds, so one that has been made can seem unstable, most of all where that element is among its competing phases.", "In our tests r²SCAN made most magnetic metals' net moments too large, a few by over half. A weak moment can be several times too large, and even a large one may not be real."], "caution": "Some of these results are doubtful; see the notes after them.", "values": {"magnetic_order": "ferromagnetic", "kind_of_order_is_decided_in_this_method": true, "net_moment_μB_per_formula_unit": 1.01, "magnetisation_T": 0.077, "site_moments_μB": {"Sc1": -0.36, "Fe": 2.37}, "spin_polarisation_at_fermi_level_percent": -21, "list_of_orders": [{"order": "parallel spins", "energy_meV_per_magnetic_atom": 0}, {"order": "spins opposed in none of the Fe–Fe pairs at 3.31 Å, none at 4.68 Å and all at 13.95 Å", "energy_meV_per_magnetic_atom": 4.0}, {"order": "spins opposed in half of the Fe–Fe pairs at 3.31 Å, all at 4.68 Å and none at 13.95 Å", "energy_meV_per_magnetic_atom": 73}, {"order": "spins opposed in 1/4 of the Fe–Fe pairs at 3.31 Å, half at 4.68 Å and none at 13.95 Å", "energy_meV_per_magnetic_atom": 75}, {"order": "spins opposed in all of the Fe–Fe pairs at 3.31 Å, none at 4.68 Å and none at 13.95 Å (1.4 μB on Fe)", "energy_meV_per_magnetic_atom": 149}]}, "structure": {"cell": {"a": 3.307, "c": 13.951}, "sites": [["Sc", "2g", 0, 0, 0.11], ["Sc", "2g", 0, 0, 0.3711], ["Fe", "1c", 0.5, 0.5, 0], ["Ag", "1d", 0.5, 0.5, 0.5], ["Ag", "2h", 0.5, 0.5, 0.2428]], "relaxed_in": "r²SCAN", "starting_structure": "a calculated one from the Alexandria database"}, "ground_state": {"method": "r²SCAN", "program": "dft", "energy_above_hull_meV_per_atom": 50}, "notes_on_the_results": {"notes": ["By their coarse meshes of k-points, the list's energies can be several meV off.", "The polarisation is averaged over about 0.1 eV, and is negative since it favours the minority spin.", "The opposed moments on Sc are too small to count in the order's name, and over 0.5 μB they would make it ferrimagnetic.", "This is the lowest state found from 14 collinear starts. The list's distances and energies, per Fe, are from rougher runs with fewer k-points, on the structure relaxed from parallel spins. With the two compared states relaxed and with the full k-points, the best other state lies 5.3 meV per Fe higher. The list leaves out further states, from +99 up."]}}